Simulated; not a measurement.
{"formula": "Fe4P3", "space_group": "C2/m", "property": "Bader charges", "method": {"name": "r²SCAN, with Bader's analysis of the density", "program": "our DFT code", "known_error": "In our tests on over 100 crystals, our DFT code's and VASP's mean charges of an element differed by 0.01 e in the median, and by about 0.3 e at most, in perchlorates, where our DFT code's match a calculation with all the electrons."}, "notes": ["Sites are numbered by element in the order of the structure's list, and are given only where an element's atoms differ by 0.05 e or more.", "A Bader charge is not an oxidation state: in a salt it's usually smaller, and in an alloy it also counts how the atoms share the space.", "Our own script averages the atoms' charges, and gives any maximum of the density on a bond between two like atoms of a non-metal or metalloid to those atoms.", "Electrons between the atoms, as in an electride, count as an atom's unless the density has a maximum there.", "The remaining notes are on the crystal's structure and ground state.", "r²SCAN puts the magnetic metals Cr, Fe and Co too low in energy beside many of their compounds, so one that has been made can seem unstable, most of all where that element is among its competing phases.", "r²SCAN can give a metal moments that are too large, or that the real one lacks, and can choose the wrong order."], "structure": {"cell": {"a": 12.466, "b": 3.101, "c": 8.584, "beta": 99.83}, "sites": [["Fe", "2a", 0, 0, 0], ["Fe", "2c", 0, 0, 0.5], ["Fe", "4i", 0.2161, 0, 0.1795], ["Fe", "4i", 0.3436, 0, 0.566], ["Fe", "4i", 0.43, 0, 0.2578], ["P", "4i", 0.0621, 0, 0.2641], ["P", "4i", 0.1818, 0, 0.6506], ["P", "4i", 0.344, 0, 0.0069]], "relaxed_in": "r²SCAN", "starting_structure": "a guess, made by putting other elements into a known structure and scaling its cell"}, "values": {"mean_charges_e": {"Fe": 0.49, "P": -0.65}, "charges_of_unlike_sites_e": {"Fe1": 0.61, "Fe2": 0.44, "Fe3": 0.45, "Fe4": 0.53, "Fe5": 0.45, "P1": -0.68, "P2": -0.81, "P3": -0.47}, "mean_basin_volumes_Å3": {"Fe": 9.7, "P": 14.3}}, "ground_state": {"method": "r²SCAN", "program": "our DFT code", "energy_above_hull_meV_per_atom": 64, "magnetic_order": "antiferromagnetic"}, "run_times": {"this_property": ["Our DFT code, r²SCAN single point with Bader charges (28 atoms, 264 k-points, spin-polarised): 4.0 min on 16 vCPUs (Intel Xeon)."]}}